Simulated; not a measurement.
{"material": "Ta₅Si₃ on N-terminated diamond(110)", "family": "contacts to diamond", "design": {"semiconductor": "diamond", "face": "(110)", "contact": "Ta5Si3", "termination": "N"}, "name": "Ta₅Si₃ on N-terminated diamond(110)", "semiconductor": "diamond", "semiconductor_face": "(110)", "contact": "Ta5Si3", "contact_structure": "relaxed from COD 1528331", "contact_space_group": "I4/mcm", "spin": "none, so any magnetic order is left out", "terminating_element": "N", "segregated_element": null, "method": "Periodic cells of alternating semiconductor and contact, each with two interfaces and its own orientation of the contact, which takes the strain. The learned potential PET-MAD chose each cell's endings and arrangement. Our DFT code then relaxed all but the semiconductor's middle in r²SCAN (PAW, 480 eV). A barrier joins r²SCAN's Fermi level to the bulk's HSE06 band edges through the electrostatic potential in that middle, with spin–orbit coupling in the valence edge. It and the interface energy are means of the cell's two interfaces. The interface energy is against the bulk semiconductor and the strained contact, whose strain energy is the learned potential's, at the chemical potentials given, which are in the middle of any range that is left free, and against the pure element for any added atoms. That with no reservoir has each cell at the potentials that favour it least, of those that the two crystals allow. A relaxation has settled once its forces are under 0.12 eV/Å and the next step promises under 0.03 eV, or once they are under 0.35 eV/Å and two steps have gained under 0.03 eV.", "check_against_measurements": {"summary": "This method failed its comparison with measurements on such contacts. Against published hole barriers of 38 contacts on bare or terminated diamond, it was 0.62 eV off (root mean square), and 0.31 eV too high on average. The difference between two contacts or terminations was 0.66 eV off, which ties with the 0.67 eV of predicting none. Compounds and interface energies are unchecked. That comparison came before terminated faces were made to keep their order, and a rerun of most of those cases was no better. The calculated gap is 5.30 eV, against a measured 5.47 (as quoted by Baumann and Nemanich, Journal of Applied Physics 83, 2072, 1998). So these values are this method's, and aren't known to be a real contact's.", "properties": {}}, "notes": ["with one cell, the barrier is that of the arrangement found, and another search could give a different one", "every interface is clean and at 0 K; the search lets the outer 3 to 4 Å of each crystal mix, which for a reactive metal can take up most or all of the contact, as that may be only 11 Å thick", "the search is short and can miss the lowest arrangement, and the barriers have no image lowering or band bending", "the k-mesh is shifted to leave out the zone's centre, so states at a band's very edge aren't sampled; a negative barrier means that the Fermi level lies in the band, and its size is rough", "VASP supplied the band edges' small steps from the k-mesh to the true extrema, and the spin–orbit shift", "each face has one terminating atom for each of its outer atoms, and the search favoured arrangements that keep that layer on it under the contact"], "electron_barrier_eV": 2.66, "hole_barrier_eV": 2.63, "hse06_band_gap_eV": 5.3, "interface_energy_J_per_m2": 5.8, "interface_energy_with_no_reservoir_J_per_m2": 5.94, "values_are": "means over the cells", "cells_without_a_result": 0, "barrier_standard_error_eV": 0.17, "barrier_standard_error_is": "from the 0.17 eV by which such a contact's cells usually scatter", "chemical_potentials_against_the_elements_eV": {"C": 0.0, "Ta": -0.53, "Si": -0.89}, "cells": [{"contact_face": "(110)", "contact_strains_percent": [4.0, -5.5], "area_angstrom2": 53.8, "formula": "C156N24Si17Ta30", "electron_barrier_eV": 2.66, "hole_barrier_eV": 2.63, "interface_energy_J_per_m2": 5.8, "rough_electron_barriers_at_the_semiconductors_upper_and_lower_faces_from_the_field_in_its_middle_eV": [2.75, 2.58], "k_mesh": [4, 4, 1], "largest_force_eV_per_angstrom": 0.15, "relaxation_settled": true, "thickest_mixed_layer_angstrom": 0.0, "contact_atoms": 47, "contact_atoms_over_3.6_angstrom_from_the_semiconductors": 37, "structure_from_the_learned_potential": {"lattice_angstrom": [[2.518, 7.121, 0.0], [-7.553, 0.0, 0.0], [3.931, 2.333, 33.152]], "species": ["Ta", "Ta", "Ta", "Si", "Ta", "Si", "Ta", "Ta", "Si", "Si", "Ta", "Ta", "Ta", "Si", "Ta", "N", "N", "N", "N", "N", "N", "N", "N", "N", "N", "N", "N", "C", "C", "C", "C", "C", "C", "C", "C", "C", "C", "C", "C", "C", "C", "C", "C", "C", "C", "C", "C", "C", "C", "C", "C", "C", "C", "C", "C", "C", "C", "C", "C", "C", "C", "C", "C", "C", "C", "C", "C", "C", "C", "C", "C", "C", "C", "C", "C", "C", "C", "C", "C", "C", "C", "C", "C", "C", "C", "C", "C", "C", "C", "C", "C", "C", "C", "C", "C", "C", "C", "C", "C", "C", "C", "C", "C", "C", "C", "C", "C", "C", "C", "C", "C", "C", "C", "C", "C", "C", "C", "C", "C", "C", "C", "C", "C", "C", "C", "C", "C", "C", "C", "C", "C", "C", "C", "C", "C", "C", "C", "C", "C", "C", "C", "C", "C", "C", "C", "C", "C", "C", "C", "C", "C", "C", "C", "C", "C", "C", "C", "C", "C", "C", "C", "C", "C", "C", "C", "C", "C", "C", "C", "C", "C", "C", "C", "C", "C", "C", "C", "C", "C", "C", "C", "C", "C", "N", "N", "N", "N", "N", "N", "N", "N", "N", "N", "N", "N", "Ta", "Ta", "Ta", "Ta", "Si", "Si", "Ta", "Ta", "Si", "Si", "Si", "Ta", "Ta", "Ta", "Ta", "Si", "Ta", "Ta", "Ta", "Ta", "Si", "Si", "Ta", "Ta", "Si", "Ta", "Ta", "Ta", "Ta", "Si", "Si", "Si"], "cartesian_positions_angstrom": [[-3.725, 5.38, -13.087], [0.838, 3.267, -13.047], [1.12, 6.105, -12.306], [-1.473, 4.29, -12.254], [-3.98, 2.563, -12.253], [-6.506, 0.746, -12.19], [-1.635, 6.831, -11.555], [-1.289, 1.764, -11.455], [-5.212, 4.371, -11.055], [0.448, 6.857, -10.008], [-0.088, 4.41, -9.961], [-5.985, 2.188, -9.957], [-2.855, 4.137, -9.918], [-3.465, 1.599, -9.878], [-4.355, 6.554, -9.777], [0.369, 3.212, -8.272], [-4.112, 4.741, -8.257], [-1.487, 4.615, -8.252], [-2.888, 6.954, -8.212], [-5.912, 1.05, -8.215], [-3.478, 1.066, -8.154], [-5.067, 3.699, -8.14], [-2.152, 3.402, -8.141], [1.207, 4.352, -8.08], [2.224, 6.959, -8.046], [-2.473, 0.129, -8.038], [-1.208, 0.833, -7.974], [-1.371, 5.397, -7.016], [0.1, 2.583, -6.973], [-2.647, 6.255, -6.961], [-3.655, 1.862, -6.963], [-3.886, 5.357, -6.924], [-0.074, 6.233, -6.922], [-4.958, 2.72, -6.918], [-2.386, 2.71, -6.909], [-6.187, 1.748, -6.916], [1.16, 5.295, -6.874], [-1.174, 1.74, -6.854], [-5.151, 6.206, -6.848], [0.004, 3.545, -5.698], [-1.264, 4.468, -5.71], [-5.044, 0.01, -5.689], [-3.787, 4.447, -5.678], [-3.758, 0.909, -5.691], [-2.489, 3.585, -5.668], [-6.272, 0.874, -5.666], [-5.023, 3.56, -5.652], [-0.01, 7.121, -5.651], [1.231, 4.43, -5.645], [2.495, 7.118, -5.627], [-1.247, 0.891, -5.609], [-0.006, 2.665, -4.413], [-1.251, 5.342, -4.422], [-2.509, 6.229, -4.417], [-3.77, 5.343, -4.408], [-6.294, 1.776, -4.407], [-3.774, 1.784, -4.414], [-2.514, 2.68, -4.402], [-5.034, 2.667, -4.399], [-0.006, 6.233, -4.398], [-5.033, 6.223, -4.392], [-1.262, 1.782, -4.379], [1.25, 5.335, -4.394], [-2.518, 0.0, -3.147], [-1.259, 4.451, -3.147], [-2.518, 3.561, -3.147], [-3.777, 0.89, -3.147], [-7.553, 0.0, -3.147], [1.259, 4.451, -3.147], [0.0, 3.561, -3.147], [-1.259, 0.89, -3.147], [-5.036, 0.0, -3.147], [-3.777, 4.451, -3.147], [-5.036, 3.561, -3.147], [-6.294, 0.89, -3.147], [-1.259, 1.78, -1.888], [0.0, 6.231, -1.888], [-1.259, 5.341, -1.888], [-2.518, 2.67, -1.888], [-6.294, 1.78, -1.888], [-5.036, 6.231, -1.888], [1.259, 5.341, -1.888], [0.0, 2.67, -1.888], [-3.777, 1.78, -1.888], [-2.518, 6.231, -1.888], [-3.777, 5.341, -1.888], [-5.036, 2.67, -1.888], [0.0, 3.561, -0.629], [-1.259, 0.89, -0.629], [-2.518, 0.0, -0.629], [-1.259, 4.451, -0.629], [-5.036, 3.561, -0.629], [-6.294, 0.89, -0.629], [0.0, 0.0, -0.629], [1.259, 4.451, -0.629], [-2.518, 3.561, -0.629], [-3.777, 0.89, -0.629], [-5.036, 0.0, -0.629], [-3.777, 4.451, -0.629], [1.259, 5.341, 0.629], [0.0, 2.67, 0.629], [-1.259, 1.78, 0.629], [0.0, 6.231, 0.629], [-3.777, 5.341, 0.629], [-5.036, 2.67, 0.629], [-6.294, 1.78, 0.629], [-5.036, 6.231, 0.629], [-1.259, 5.341, 0.629], [-2.518, 2.67, 0.629], [-3.777, 1.78, 0.629], [-2.518, 6.231, 0.629], [-7.553, 0.0, 1.888], [1.259, 4.451, 1.888], [0.0, 3.561, 1.888], [-1.259, 0.89, 1.888], [-5.036, 0.0, 1.888], [-3.777, 4.451, 1.888], [-5.036, 3.561, 1.888], [-6.294, 0.89, 1.888], [-2.518, 0.0, 1.888], [-1.259, 4.451, 1.888], [-2.518, 3.561, 1.888], [-3.777, 0.89, 1.888], [-6.294, 1.78, 3.147], [-5.036, 6.231, 3.147], [1.259, 5.341, 3.147], [0.0, 2.67, 3.147], [-3.777, 1.78, 3.147], [-2.518, 6.231, 3.147], [-3.777, 5.341, 3.147], [-5.036, 2.67, 3.147], [-1.259, 1.78, 3.147], [0.0, 6.231, 3.147], [-1.259, 5.341, 3.147], [-2.518, 2.67, 3.147], [-5.028, 3.562, 4.397], [-7.555, 0.007, 4.396], [-3.769, 4.454, 4.389], [-6.292, 0.891, 4.395], [1.256, 4.453, 4.399], [0.0, 3.562, 4.404], [-2.513, 3.561, 4.398], [-5.03, 0.0, 4.401], [-1.26, 0.895, 4.406], [-2.513, 0.005, 4.426], [-1.252, 4.456, 4.412], [-3.772, 0.882, 4.418], [-5.026, 2.654, 5.647], [-3.778, 5.35, 5.634], [-5.043, 6.237, 5.642], [1.255, 5.352, 5.647], [-6.295, 1.779, 5.643], [-1.256, 1.784, 5.666], [0.004, 2.679, 5.669], [-2.512, 6.241, 5.662], [-2.513, 2.666, 5.655], [-1.253, 5.353, 5.682], [0.005, 6.246, 5.716], [-3.76, 1.769, 5.688], [-0.011, 0.009, 6.897], [1.275, 4.452, 6.882], [-5.03, 3.549, 6.873], [-3.796, 4.451, 6.86], [-6.282, 0.895, 6.89], [0.022, 3.579, 6.934], [-1.276, 4.449, 6.942], [-1.254, 0.918, 6.954], [-5.035, 0.018, 6.932], [-2.518, 3.567, 6.892], [-2.516, 0.004, 7.049], [-3.756, 0.878, 7.02], [-5.076, 6.248, 8.134], [-3.825, 5.346, 8.075], [1.275, 5.288, 8.146], [-2.583, 6.239, 8.135], [-6.246, 1.759, 8.138], [-1.36, 5.326, 8.212], [0.093, 2.706, 8.2], [-4.996, 2.678, 8.136], [-1.195, 1.865, 8.224], [-2.501, 2.723, 8.153], [-0.022, 6.062, 8.339], [-3.745, 1.849, 8.305], [-0.052, 0.117, 9.303], [-6.319, 0.817, 9.31], [1.422, 4.342, 9.305], [-4.963, 3.566, 9.319], [-3.839, 4.445, 9.266], [-1.072, 1.06, 9.384], [-2.847, 6.926, 9.41], [0.391, 3.442, 9.436], [-1.675, 4.623, 9.477], [-2.616, 3.638, 9.3], [0.011, 6.247, 9.746], [-3.699, 1.45, 9.699], [-2.368, 0.646, 10.931], [-2.86, 5.584, 11.045], [-0.11, 4.73, 11.05], [-5.109, 1.272, 11.235], [-2.503, 3.146, 11.833], [-5.053, 6.647, 11.773], [-0.368, 1.947, 12.591], [-4.745, 4.193, 12.588], [-1.294, 6.643, 12.733], [0.536, 4.047, 13.801], [-5.659, 2.111, 13.803], [-3.125, 1.79, 13.972], [-1.977, 4.408, 14.028], [1.065, 6.548, 13.957], [-3.647, 6.737, 14.001], [-1.29, 6.658, 15.131], [-0.242, 2.055, 15.497], [-4.864, 4.123, 15.48], [-0.023, 4.86, 16.239], [-5.08, 1.324, 16.237], [-2.555, 3.083, 16.264], [-5.08, 6.646, 16.251], [-2.314, 0.585, 17.03], [-2.796, 5.589, 17.039], [-6.33, 3.089, 17.418], [1.928, 5.359, 18.571], [-7.037, 0.819, 18.579], [-3.948, 3.01, 18.586], [-1.155, 3.183, 18.598], [-4.483, 0.473, 18.548], [-0.628, 5.702, 18.563], [-6.326, 3.103, 19.742]]}, "structure_relaxed_in_r2scan": {"lattice_angstrom": [[2.518, 7.121, 0.0], [-7.553, 0.0, 0.0], [4.003, 2.481, 33.185]], "species": ["Ta", "Ta", "Ta", "Si", "Ta", "Si", "Ta", "Ta", "Si", "Si", "Ta", "Ta", "Ta", "Si", "Ta", "N", "N", "N", "N", "N", "N", "N", "N", "N", "N", "N", "N", "C", "C", "C", "C", "C", "C", "C", "C", "C", "C", "C", "C", "C", "C", "C", "C", "C", "C", "C", "C", "C", "C", "C", "C", "C", "C", "C", "C", "C", "C", "C", "C", "C", "C", "C", "C", "C", "C", "C", "C", "C", "C", "C", "C", "C", "C", "C", "C", "C", "C", "C", "C", "C", "C", "C", "C", "C", "C", "C", "C", "C", "C", "C", "C", "C", "C", "C", "C", "C", "C", "C", "C", "C", "C", "C", "C", "C", "C", "C", "C", "C", "C", "C", "C", "C", "C", "C", "C", "C", "C", "C", "C", "C", "C", "C", "C", "C", "C", "C", "C", "C", "C", "C", "C", "C", "C", "C", "C", "C", "C", "C", "C", "C", "C", "C", "C", "C", "C", "C", "C", "C", "C", "C", "C", "C", "C", "C", "C", "C", "C", "C", "C", "C", "C", "C", "C", "C", "C", "C", "C", "C", "C", "C", "C", "C", "C", "C", "C", "C", "C", "C", "C", "C", "C", "C", "C", "N", "N", "N", "N", "N", "N", "N", "N", "N", "N", "N", "N", "Ta", "Ta", "Ta", "Ta", "Si", "Si", "Ta", "Ta", "Si", "Si", "Si", "Ta", "Ta", "Ta", "Ta", "Si", "Ta", "Ta", "Ta", "Ta", "Si", "Si", "Ta", "Ta", "Si", "Ta", "Ta", "Ta", "Ta", "Si", "Si", "Si"], "cartesian_positions_angstrom": [[-3.821, 5.296, -13.102], [0.757, 3.19, -13.081], [1.024, 6.016, -12.296], [-1.561, 4.219, -12.264], [-4.083, 2.49, -12.245], [-6.581, 0.665, -12.224], [-1.759, 6.74, -11.55], [-1.321, 1.698, -11.48], [-5.311, 4.298, -11.027], [0.326, 6.799, -10.002], [-0.198, 4.304, -9.961], [-6.101, 2.075, -9.97], [-2.95, 4.1, -9.93], [-3.54, 1.52, -9.89], [-4.419, 6.459, -9.818], [0.374, 3.213, -8.268], [-4.098, 4.719, -8.226], [-1.509, 4.625, -8.261], [-2.916, 6.944, -8.229], [-5.9, 1.071, -8.203], [-3.475, 1.063, -8.15], [-5.05, 3.692, -8.099], [-2.11, 3.358, -8.175], [1.229, 4.338, -8.07], [2.23, 6.957, -8.055], [-2.476, 0.122, -8.047], [-1.214, 0.819, -7.982], [-1.388, 5.398, -7.026], [0.108, 2.573, -6.97], [-2.668, 6.258, -6.965], [-3.654, 1.854, -6.966], [-3.891, 5.357, -6.913], [-0.08, 6.233, -6.932], [-4.948, 2.73, -6.904], [-2.376, 2.702, -6.925], [-6.165, 1.755, -6.918], [1.158, 5.28, -6.877], [-1.174, 1.725, -6.857], [-5.158, 6.203, -6.855], [0.003, 3.539, -5.697], [-1.269, 4.469, -5.71], [-5.049, 0.007, -5.69], [-3.784, 4.452, -5.671], [-3.765, 0.911, -5.688], [-2.489, 3.582, -5.678], [-6.27, 0.877, -5.665], [-5.016, 3.566, -5.643], [-0.017, 7.118, -5.652], [1.228, 4.426, -5.64], [2.496, 7.109, -5.63], [-1.244, 0.878, -5.612], [-0.01, 2.662, -4.412], [-1.255, 5.343, -4.424], [-2.51, 6.232, -4.419], [-3.769, 5.343, -4.409], [-6.295, 1.779, -4.412], [-3.775, 1.784, -4.414], [-2.513, 2.678, -4.409], [-5.034, 2.669, -4.401], [-0.007, 6.229, -4.4], [-5.032, 6.223, -4.392], [-1.264, 1.777, -4.388], [1.251, 5.334, -4.398], [-2.518, 0.0, -3.147], [-1.259, 4.451, -3.147], [-2.518, 3.561, -3.147], [-3.777, 0.89, -3.147], [-7.553, 0.0, -3.147], [1.259, 4.451, -3.147], [0.0, 3.561, -3.147], [-1.259, 0.89, -3.147], [-5.036, 0.0, -3.147], [-3.777, 4.451, -3.147], [-5.036, 3.561, -3.147], [-6.294, 0.89, -3.147], [-1.259, 1.78, -1.888], [0.0, 6.231, -1.888], [-1.259, 5.341, -1.888], [-2.518, 2.67, -1.888], [-6.294, 1.78, -1.888], [-5.036, 6.231, -1.888], [1.259, 5.341, -1.888], [0.0, 2.67, -1.888], [-3.777, 1.78, -1.888], [-2.518, 6.231, -1.888], [-3.777, 5.341, -1.888], [-5.036, 2.67, -1.888], [0.0, 3.561, -0.629], [-1.259, 0.89, -0.629], [-2.518, 0.0, -0.629], [-1.259, 4.451, -0.629], [-5.036, 3.561, -0.629], [-6.294, 0.89, -0.629], [0.0, 0.0, -0.629], [1.259, 4.451, -0.629], [-2.518, 3.561, -0.629], [-3.777, 0.89, -0.629], [-5.036, 0.0, -0.629], [-3.777, 4.451, -0.629], [1.259, 5.341, 0.629], [0.0, 2.67, 0.629], [-1.259, 1.78, 0.629], [0.0, 6.231, 0.629], [-3.777, 5.341, 0.629], [-5.036, 2.67, 0.629], [-6.294, 1.78, 0.629], [-5.036, 6.231, 0.629], [-1.259, 5.341, 0.629], [-2.518, 2.67, 0.629], [-3.777, 1.78, 0.629], [-2.518, 6.231, 0.629], [-7.553, 0.0, 1.888], [1.259, 4.451, 1.888], [0.0, 3.561, 1.888], [-1.259, 0.89, 1.888], [-5.036, 0.0, 1.888], [-3.777, 4.451, 1.888], [-5.036, 3.561, 1.888], [-6.294, 0.89, 1.888], [-2.518, 0.0, 1.888], [-1.259, 4.451, 1.888], [-2.518, 3.561, 1.888], [-3.777, 0.89, 1.888], [-6.294, 1.78, 3.147], [-5.036, 6.231, 3.147], [1.259, 5.341, 3.147], [0.0, 2.67, 3.147], [-3.777, 1.78, 3.147], [-2.518, 6.231, 3.147], [-3.777, 5.341, 3.147], [-5.036, 2.67, 3.147], [-1.259, 1.78, 3.147], [0.0, 6.231, 3.147], [-1.259, 5.341, 3.147], [-2.518, 2.67, 3.147], [-5.031, 3.556, 4.398], [-7.558, 0.001, 4.397], [-3.774, 4.451, 4.392], [-6.296, 0.885, 4.395], [1.258, 4.452, 4.404], [-0.001, 3.563, 4.408], [-2.518, 3.556, 4.404], [-5.03, -0.001, 4.403], [-1.262, 0.891, 4.411], [-2.518, -0.001, 4.43], [-1.256, 4.452, 4.411], [-3.772, 0.884, 4.422], [-5.035, 2.65, 5.646], [-3.78, 5.342, 5.636], [-5.04, 6.24, 5.646], [1.262, 5.346, 5.662], [-6.298, 1.776, 5.644], [-1.263, 1.78, 5.671], [-0.0, 2.672, 5.669], [-2.513, 6.234, 5.655], [-2.518, 2.662, 5.661], [-1.256, 5.344, 5.68], [0.004, 6.233, 5.718], [-3.768, 1.769, 5.696], [-0.01, 0.014, 6.9], [1.275, 4.443, 6.896], [-5.031, 3.538, 6.871], [-3.798, 4.434, 6.858], [-6.282, 0.894, 6.89], [0.02, 3.574, 6.935], [-1.274, 4.439, 6.935], [-1.254, 0.92, 6.953], [-5.044, 0.006, 6.911], [-2.514, 3.554, 6.892], [-2.515, 0.005, 7.049], [-3.765, 0.875, 7.026], [-5.077, 6.253, 8.142], [-3.833, 5.325, 8.07], [1.269, 5.28, 8.168], [-2.604, 6.223, 8.108], [-6.246, 1.765, 8.141], [-1.368, 5.321, 8.192], [0.092, 2.713, 8.222], [-4.996, 2.686, 8.145], [-1.188, 1.862, 8.224], [-2.492, 2.728, 8.175], [-0.034, 6.062, 8.358], [-3.742, 1.849, 8.332], [-0.046, 0.121, 9.315], [-6.275, 0.83, 9.317], [1.409, 4.356, 9.35], [-4.972, 3.581, 9.318], [-3.838, 4.449, 9.268], [-1.078, 1.038, 9.367], [-2.816, 6.919, 9.348], [0.381, 3.436, 9.482], [-1.678, 4.646, 9.474], [-2.615, 3.651, 9.314], [-0.023, 6.246, 9.773], [-3.725, 1.483, 9.746], [-2.37, 0.66, 10.94], [-2.838, 5.675, 11.024], [-0.236, 4.72, 11.121], [-5.142, 1.374, 11.316], [-2.53, 3.222, 11.819], [-4.957, 6.795, 11.782], [-0.399, 2.033, 12.599], [-4.734, 4.316, 12.629], [-1.3, 6.695, 12.727], [0.51, 4.142, 13.779], [-5.682, 2.204, 13.81], [-3.147, 1.849, 13.96], [-2.004, 4.491, 14.051], [1.063, 6.628, 13.931], [-3.632, 6.824, 14.059], [-1.274, 6.743, 15.121], [-0.251, 2.137, 15.485], [-4.886, 4.199, 15.475], [-0.036, 4.937, 16.244], [-5.082, 1.396, 16.253], [-2.58, 3.145, 16.277], [-5.1, 6.722, 16.272], [-2.324, 0.66, 17.083], [-2.815, 5.655, 17.078], [-6.347, 3.163, 17.432], [1.927, 5.422, 18.599], [-7.049, 0.912, 18.598], [-3.981, 3.071, 18.608], [-1.16, 3.248, 18.614], [-4.496, 0.54, 18.574], [-0.636, 5.766, 18.582], [-6.35, 3.178, 19.786]]}}], "notes_on_the_results": {"notes": ["the search could add or remove atoms at the chemical potentials given, as if from a reservoir, and the interface energy includes what that gained; had the two crystals been their only source, with pure elements left over, the same cells would give 5.94 J/m², or less if those elements reacted in turn"]}, "run_times": ["structure search with the learned potential PET-MAD (227 atoms): 1,440 s on 16 vCPUs (Intel Xeon).", "r²SCAN relaxation in our DFT code (227 atoms): 454 s on 16 vCPUs (AMD EPYC).", "r²SCAN single point in our DFT code (227 atoms): 596 s on 16 vCPUs (AMD EPYC)."]}